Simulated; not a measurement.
{"formula": "Ta2VFe3", "space_group": "R-3m", "property": "magnetic moments under pressure", "method": {"name": "r²SCAN, from cells of slightly less and more volume with the shape and atoms relaxed, at 0 K", "program": "dft", "known_error": "In our tests of r²SCAN on three strongly magnetic metals, the net moment's fall with pressure was within 12% of the measured one in two of them, but three times too small in YFe₂, and in 29 crystals whose d ln m/d ln V was 1 or more, another meta-GGA found no magnetic order in half, and typically differed by a factor of two in the rest."}, "notes": ["The values leave out spin–orbit coupling.", "The remaining notes are on the crystal's structure and ground state.", "r²SCAN puts the magnetic metals Cr, Fe and Co too low in energy beside many of their compounds, so one that has been made can seem unstable, most of all where that element is among its competing phases.", "r²SCAN can give a metal moments that are too large, or that the real one lacks, and can choose the wrong order."], "caution": "The crystal's structure or ground state is in some doubt; see the notes after the results.", "structure": {"cell": {"a": 4.876, "c": 11.969}, "sites": [["Ta", "6c", 0, 0, 0.3735], ["V", "3a", 0, 0, 0], ["Fe", "9d", 0.5, 0, 0.5]], "relaxed_in": "r²SCAN", "starting_structure": "a calculated one from the Alexandria database"}, "values": {"log_moment_slope_with_log_volume": 1.43, "hydrostatic_bulk_modulus_GPa": 204}, "ground_state": {"method": "r²SCAN", "program": "dft", "energy_above_hull_meV_per_atom": 8, "magnetic_order": "antiferromagnetic"}, "notes_on_the_results": {"notes": ["With 2% less and more volume (steps of 0.02 in ln V), and the shape and atoms relaxed, in the same magnetic order, the pressure changes by +4.24 and −3.90 GPa, which is a bulk modulus of 204 GPa. Each 1% of volume changes a by 0.33% and c by 0.35%.", "The integral of the spin density's size, which is 1.34 μB per atom, changes by −2.91% when squeezed and by +2.81% when stretched, so d ln m/d ln V is 1.43.", "The remaining notes are on the crystal's structure and ground state.", "The crystal lies 8 meV per atom above another structure of this formula, one built by analogy with a form of Ta₂MnFe₃, in space group P6_3/mmc."]}, "run_times": {"this_property": ["r²SCAN relaxation in a fixed cell, 7 runs (12 atoms, 500 k-points, spin-polarised): from 15 s (2 steps) to 87 s (3 steps) on 16 vCPUs, summing to 3.9 min."]}}